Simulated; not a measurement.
{"formula": "Cu2Au5In", "space_group": "I4/mmm", "property": "electric field gradients and quadrupole couplings", "method": {"name": "r²SCAN", "program": "dft", "known_error": "These runs use's own PAW data, which differ from the ground state's."}, "notes": ["The gradients are for atoms at rest. Vzz is the tensor's principal value of largest size. A coupling is the size of eQVzz/h, for the isotope's tabulated quadrupole moment Q (Stone, IAEA, INDC(NDS)-0833, 2021). A site's number counts its element's sites in the structure's order.", "Spin–orbit coupling is left out, which can move the gradients at and beside Au and In. In our tests it moved some heavy elements' by next to nothing, and Bi's in Bi₂Se₃ by over half."], "caution": "Some of these results are doubtful; see the notes after them.", "values": {"sites": {"Cu": {"Vzz_1e21_V_per_m2": 2.3, "asymmetry": 0.26, "isotope": "63Cu", "quadrupole_coupling_size_MHz": 12.2, "highest_NQR_line_MHz": 6.18}, "Au1": {"Vzz_1e21_V_per_m2": -5.52, "asymmetry": 0.0, "Vzz_axis": "along c", "isotope": "197Au", "quadrupole_coupling_size_MHz": 73.0, "highest_NQR_line_MHz": 36.5}, "Au2": {"Vzz_1e21_V_per_m2": 8.92, "asymmetry": 0.21, "Vzz_axis": "at 13° to its shortest bond (to In)", "isotope": "197Au", "quadrupole_coupling_size_MHz": 118, "highest_NQR_line_MHz": 59.4}, "In": {"Vzz_1e21_V_per_m2": null}}}, "structure": {"cell": {"a": 5.731, "c": 8.07}, "sites": [["Cu", "4c", 0, 0.5, 0], ["Au", "2a", 0, 0, 0], ["Au", "8f", 0.25, 0.25, 0.25], ["In", "2b", 0, 0, 0.5]], "relaxed_in": "r²SCAN", "starting_structure": "a calculated one from the Alexandria database"}, "ground_state": {"method": "r²SCAN", "program": "dft", "energy_above_hull_meV_per_atom": 49, "magnetic_order": "none"}, "notes_on_the_results": {"notes": ["In 10²¹ V/m², Vzz comes out as −0.39 (asymmetry 0.00) at In. That isn't given as a value, since it changes much with the k-points.", "By Löwdin's projections in the DFT code, Au1's d orbitals hold 9.78 electrons, and dxy + dx²−y² − (dxz + dyz)/2 − dz² is +0.01, with z along the axis of Vzz; Au2's d orbitals hold 9.73 electrons, and dxy + dx²−y² − (dxz + dyz)/2 − dz² is +0.04, with z along the axis of Vzz. These counts move charge from anions to cations, so they compare only between sites with like neighbours, and to about 0.03 electron. A positive imbalance makes Vzz more positive, but uneven p orbitals, which aren't counted, often outweigh it.", "The gradient at Au1 and Au2 is less sure than the known error says. Those of linear gold(I) were 11 to 38% too small, and those of square-planar gold(III) up to 1.9 mm/s off, most of all where the measured one is near zero.", "At Cu, a coarser mesh of k-points may change the gradient by up to a quarter, or by 0.04 × 10²¹ V/m² where it is small."]}, "run_times": {"this_property": ["r²SCAN single point with electric field gradients (8 atoms, 14×14×14 k-mesh): 1.7 min on 4 vCPUs (Intel Xeon).", "r²SCAN single point with electric field gradients on a coarser k-mesh as a check (8 atoms, 11×11×11 k-mesh): 20 s on 4 vCPUs (Intel Xeon).", "r²SCAN single point (8 atoms, 9×9×9 k-mesh): 25 s on 4 vCPUs (AMD EPYC).", "Together these used 9.9 vCPU-minutes."]}}